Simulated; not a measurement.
{"formula": "Am(OH)2Cl", "space_group": "P2_1/m", "property": "relaxed structure and formation energy", "method": {"name": "r²SCAN", "program": "dft", "known_error": "On compounds of Pa to Cm in our tests, with or without rVV10, it missed over 50 measured formation enthalpies by 0.07 to 0.08 eV per atom and 147 volumes by 2.2% on average."}, "notes": ["DFT took every step of the relaxation. No distortion of lower symmetry was looked for, except any that an order of spins or orbitals brings, so the crystal may be unstable against one.", "The values with spin–orbit coupling rest on a further run, with no atom moved and the spins started along c. All the others leave it out. With Pa to Cm we haven't tested the coupling's effect on the formation energy against measurement, and it can differ much between functionals and between programs.", "The hull is built from a list of measured and predicted phases of these elements, in the same method. Most of those were relaxed by a learned potential and then loosely by DFT, which in a few left the potential's cell as it was.", "In our tests the cohesive energies of Th to Cm missed by up to 1 eV per atom.", "The density takes Am's mass number as 243.", "The formation energy leaves out zero-point energy, which matters with so much hydrogen.", "A label such as O1 counts that element's sites, in the structure's order.", "Nearly all the compounds of Am from which the hull is built are copies of like elements' compounds, so a missing competing phase is likelier than usual.", "A partly filled 5f shell has several states in r²SCAN, and a calculation can end in one that is up to 0.1 eV per atom above the lowest, with another gap and another ranking of the magnetic orders. In our tests against measurement, r²SCAN bound trivalent americium too weakly, by about 0.8 eV for each Am atom, and tetravalent by 0.4. So it can make americium divalent where it really isn't.", "The moments on americium are the spins alone, without the orbital moment. In trivalent americium, the usual kind, the orbital moment cancels the spin, so americium may really have no moment.", "Americium has no stable isotope, so this crystal is radioactive.", "Its gap is called direct or indirect in the zone of the magnetic cell, which is twice as large as the crystal's primitive cell and folds its bands. r²SCAN puts the filled 5f levels of americium too high and the empty ones too low, so the real gap may be much wider than r²SCAN's, as it was by 1.5 to 2 eV in our tests of three dioxides.", "With spin–orbit coupling a gap in r²SCAN is usually too narrow, so it needn't be nearer the real one than the gap without.", "r²SCAN can choose the wrong magnetic order, or give one to a crystal that really has none."], "caution": "Some of these results are doubtful; see the notes after them.", "structure": {"cell": {"a": 6.155, "b": 3.88, "c": 6.866, "beta": 113.68}, "sites": [["Am", "2e", 0.1845, 0.25, 0.3651], ["O", "2e", 0.082, 0.25, 0.6692], ["O", "2e", 0.6055, 0.25, 0.4263], ["H", "2e", 0.2099, 0.25, 0.8091], ["H", "2e", 0.6121, 0.25, 0.2881], ["Cl", "2e", 0.7417, 0.25, 0.9384]], "relaxed_in": "r²SCAN", "before_relaxation": {"source": "a guess, made by putting other elements into another crystal's structure, with its cell estimated from like compounds, by learned potentials and a fit to DFT's volumes", "space_group": "P2_1/m", "cell": {"a": 6.267, "b": 3.874, "c": 6.88, "beta": 112.41}, "sites": [["Am", "2e", 0.1911, 0.25, 0.3671], ["O", "2e", 0.0711, 0.25, 0.6639], ["O", "2e", 0.6006, 0.25, 0.4189], ["H", "2e", 0.1923, 0.25, 0.8047], ["H", "2e", 0.6169, 0.25, 0.2835], ["Cl", "2e", 0.7496, 0.25, 0.944]]}}, "values": {"formation_energy_eV_per_atom": -2.046, "energy_above_hull_meV_per_atom": 0, "cohesive_energy_eV_per_atom": 4.37, "band_gap_eV": 0.66, "gap_is_direct": false, "least_direct_gap_eV": 0.68, "density_g_per_cm3": 6.91, "volume_Å3_per_atom": 12.51, "magnetic_order": "antiferromagnetic", "kind_of_order_is_decided_in_this_method": true, "net_moment_μB_per_formula_unit": 0.0, "formation_energy_with_spin_orbit_eV_per_atom": -2.073, "band_gap_with_spin_orbit_eV": 0.52, "dimensions_of_bonding": 3, "is_polar": false, "nearest_neighbours_Å": {"O–H": 0.97, "Am–O": 2.41, "H–Cl": 2.54}, "neighbours": {"Am": "6 O (1 at 2.41, 3 at 2.45 and 2 at 2.49 Å) and 3 Cl (2 at 3.01 and 1 at 3.10 Å)", "O1": "1 H at 0.97 Å and 3 Am (1 at 2.41 and 2 at 2.49 Å)", "O2": "1 H at 0.97 Å and 3 Am at 2.45 Å", "H1": "1 O at 0.97 Å, facing 2 Cl at 2.54 Å (O–H···Cl 120°)", "H2": "1 O at 0.97 Å, facing 1 Cl at 2.82 Å (O–H···Cl 167°)", "Cl": "2 H at 2.54 Å (bonded to other atoms) and 3 Am (2 at 3.01 and 1 at 3.10 Å)"}, "shortest_distances_of_other_pairs_Å": {"Am–Am": 3.88}, "lowest_mixture_of_other_formulas": [{"formula": "H2O", "space_group": "Cmc2_1", "share_of_atoms": 0.5, "formation_energy_eV_per_atom": -1.045, "structure_is_from": "the Materials Project"}, {"formula": "AmOCl", "space_group": "P4/nmm", "share_of_atoms": 0.5, "formation_energy_eV_per_atom": -2.968}], "energy_above_that_mixture_meV_per_atom": -40}, "notes_on_the_results": {"notes": ["Through its 6 O and 3 Cl, Am shares faces with 2 Am, and edges with 6 Am.", "The formation energy is relative to distorted double hcp Am (antiferromagnetic in r²SCAN, unlike the real metal), O₂ molecules, H₂ molecules and Cl₂ molecules.", "Another structure of this formula, one built by analogy with a form of SmO₂H₂Cl, in space group Pnma, lies 5 meV per atom above the crystal, which counts as a tie, and has nearly the same volume.", "The relaxed crystal is itself among the listed phases, one built by analogy with a form of NdO₂H₂Cl.", "Spin–orbit coupling changes the gap by at most a third, and on average narrows the direct gaps by under a third of the least one, so the bands are taken not to be inverted by it."]}, "run_times": {"relaxation_and_ground_state": ["r²SCAN single point, 7 runs (12 atoms, spin-polarised): from 14 s (60 k-points) to 40 s (140 k-points, light settings) on 4 vCPUs, summing to 2.8 min.", "r²SCAN single point, 15 runs (spin-polarised): from 15 s (12 atoms, 288 k-points) to 58 s (48 atoms, 32 k-points, light settings) on 16 vCPUs, summing to 6.8 min.", "r²SCAN relaxation (12 atoms, 120 k-points, spin-polarised, 9 steps): 70 s on 16 vCPUs (Intel Xeon).", "r²SCAN single point with band energies, 3 runs (24 atoms, spin-polarised): from 35 s (48 k-points, bands at 17 k-points) to 66 s (144 k-points, bands at 151 k-points) on 16 vCPUs (Intel Xeon), summing to 2.4 min.", "r²SCAN+SOC single point with band energies, 2 runs (24 atoms, 48 k-points): 3.8 min (bands at 17 k-points) and 26 min (with a search for the band edges over many further k-points) on 16 vCPUs (Intel Xeon).", "Together these used 11 vCPU-hours."]}}